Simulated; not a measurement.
{"formula": "BaAgPuTe3", "space_group": "Cmcm", "property": "effective masses", "method": {"name": "r²SCAN+rVV10 without spin–orbit coupling or phonons, as the bare bands' conductivity masses, averaged over each edge's carriers at 300 K", "program": "The DFT code and BoltzTraP2 26.3.1", "known_error": "We have no test on magnets or on bands as narrow as its electrons', whose masses depend strongly on the functional, and whose real carriers often hop as small polarons."}, "notes": ["A carrier's mass is the harmonic mean over directions.", "The distance to the next band is the least at one k-point, among the states within 0.1 eV of the edge.", "A density-of-states mass is that of one band with both spins which would hold as many carriers.", "The moments are held in their order, which a real crystal may have lost at 300 K. Another order, even of nearly the same energy, can halve or double a heavy mass.", "Values are capped at 50 mₑ. A heavier mass is only rough, and the interpolation's noise can make it far too light.", "In reality an actinide's 5f bands are much changed by spin–orbit coupling and by correlation, which are left out, so the figures for any edge that is made of them are only a rough guide.", "Coordinates of k are in the reciprocal axes of the conventional cell.", "The remaining notes are on the crystal's structure and ground state.", "A partly filled 5f shell has several states in r²SCAN, and a calculation can end in one that is up to 0.1 eV per atom above the lowest, with another gap and another ranking of the magnetic orders.", "r²SCAN+rVV10 can choose the wrong magnetic order, or give one to a crystal that really has none."], "caution": "Some of these results are doubtful; see the notes after them.", "values": {"electron_mass_mₑ": 7.3, "electron_masses_by_direction_mₑ": {"along c": 3.9, "along a": 7.3, "along b": "over 50"}, "electron_density_of_states_mass_mₑ": 6.6, "effective_density_of_conduction_states_at_300_K_per_cm3": 4.3e+20, "conduction_bottom_at": "near k = (0.46, 0.09, 0)", "distance_to_the_next_conduction_band_of_its_spin_eV": 0.0, "distance_to_the_conduction_bottom_of_the_other_spin_eV": 0.8, "hole_mass_mₑ": 0.63, "hole_masses_by_direction_mₑ": {"along c": 0.46, "along a": 0.58, "along b": 1.1}, "hole_density_of_states_mass_mₑ": 0.4, "effective_density_of_valence_states_at_300_K_per_cm3": 6.3e+18, "valence_top_at": "Γ", "distance_to_the_next_valence_band_of_its_spin_eV": 0.28, "distance_to_the_valence_top_of_the_other_spin_eV": 0.62}, "structure": {"cell": {"a": 4.545, "b": 15.076, "c": 11.506}, "sites": [["Ag", "4c", 0, 0.4696, 0.25], ["Ba", "4c", 0, 0.7544, 0.25], ["Pu", "4a", 0, 0, 0], ["Te", "4c", 0, 0.0813, 0.25], ["Te", "8f", 0, 0.3597, 0.0544]], "relaxed_in": "r²SCAN+rVV10", "starting_structure": "a calculated one from the Alexandria database"}, "ground_state": {"method": "r²SCAN+rVV10", "program": "dft", "energy_above_hull_meV_per_atom": 0, "magnetic_order": "ferromagnetic", "kind_of_order_is_decided_in_this_method": false}, "notes_on_the_results": {"notes": ["Electrons, whose edge lies at a point near k = (0.46, 0.09, 0): 3.90 mₑ along c, 7.28 along a and 62 along b, with a harmonic mean of 7.32. Their density-of-states mass, that of one band with both spins which would hold as many carriers as all their valleys do, is 6.65 mₑ. At the edge's own wavevector, the next band of its spin lies 0.03 eV higher. Among the states within 0.1 eV of the edge, that vertical distance falls to zero. The other spin's edge lies about 0.80 eV higher.", "HSE06 puts the conduction bottom at zone-boundary point k = (0, 1, 0), so the electrons' masses may differ from these.", "The gap of these bands, 0.22 eV, is well under HSE06's, 1.05, so their edges may be other states than the real ones, or have other shapes.", "The remaining notes are on the crystal's structure and ground state.", "The ground state's moments on plutonium are the spins alone, without the orbital moments that spin–orbit coupling brings. The real moments on plutonium, and their order, may be quite different, or they may vanish.", "The magnetic order is undecided, since the lowest states are too close to rank with confidence.", "The gap depends on the order: in r²SCAN+rVV10 and on the same k-points, another state, with opposed spins and no net moment, has a gap that is 0.12 eV wider.", "In r²SCAN+rVV10, a gap as narrow as this crystal's is often half the real one, or less."]}, "run_times": {"this_property": ["r²SCAN+rVV10 single point with band energies, 7 runs (12 atoms, 120 k-points, spin-polarised): from 1.8 min (bands at 1 k-point) to 4.7 min (bands at 210 k-points) on 16 vCPUs (Intel Xeon), summing to 24 min.", "BoltzTraP2, band interpolation and Boltzmann transport (12 atoms, 7 bands, 659 irreducible k-points): 19 s on 4 vCPUs (AMD EPYC).", "Together these used 6.5 vCPU-hours."]}}